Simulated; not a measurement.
{"formula": "Ba6TeSe2S3", "space_group": "C2/m", "property": "electric field gradients and quadrupole couplings", "method": {"name": "r²SCAN+rVV10", "program": "dft", "known_error": "In our tests on 74 crystals, 83 quadrupole couplings of various elements lay typically 10% from the measured ones, and within 25% four times in five, though small ones can be far off."}, "notes": ["The gradients are for atoms at rest. Vzz is the tensor's principal value of largest size. A coupling is the size of eQVzz/h, for the isotope's tabulated quadrupole moment Q (Stone, IAEA, INDC(NDS)-0833, 2021). A site's number counts its element's sites in the structure's order.", "Spin–orbit coupling is left out, which can move the gradients at and beside Te. In our tests it moved some heavy elements' by next to nothing, and Bi's in Bi₂Se₃ by over half.", "The remaining notes are on the crystal's structure and ground state.", "The gap in r²SCAN+rVV10 is typically 20 to 30% too narrow, by our tests.", "With spin–orbit coupling a gap in r²SCAN+rVV10 is usually too narrow, so it needn't be nearer the real one than the gap without."], "caution": "Some of these results are doubtful; see the notes after them.", "structure": {"cell": {"a": 20.253, "b": 4.64, "c": 9.302, "beta": 103.38}, "sites": [["Ba", "4i", 0.1656, 0, 0.5872], ["Ba", "4i", 0.1725, 0, 0.0817], ["Ba", "4i", 0.4982, 0, 0.266], ["Te", "2a", 0, 0, 0], ["Se", "4i", 0.3328, 0, 0.6653], ["S", "2c", 0, 0, 0.5], ["S", "4i", 0.3337, 0, 0.1686]], "relaxed_in": "r²SCAN+rVV10", "starting_structure": "a calculated one from the Alexandria database"}, "values": {"sites": {"Ba1": {"Vzz_1e21_V_per_m2": 0.48, "asymmetry": 0.13, "isotope": "137Ba", "quadrupole_coupling_size_MHz": 2.73, "highest_NQR_line_MHz": 1.37}, "Ba2": {"Vzz_1e21_V_per_m2": -2.47, "asymmetry": 0.13, "isotope": "137Ba", "quadrupole_coupling_size_MHz": 14.1, "highest_NQR_line_MHz": 7.06}, "Ba3": {"Vzz_1e21_V_per_m2": 1.85, "asymmetry": 0.68, "isotope": "137Ba", "quadrupole_coupling_size_MHz": 10.6, "highest_NQR_line_MHz": 5.67}, "Te": {"Vzz_1e21_V_per_m2": 1.58, "asymmetry": 0.88}, "Se": {"Vzz_1e21_V_per_m2": 1.36, "asymmetry": 0.36}, "S1": {"Vzz_1e21_V_per_m2": 0.85, "asymmetry": 0.82, "Vzz_axis": "towards a neighbouring Ba", "isotope": "33S", "quadrupole_coupling_size_MHz": 1.43, "highest_NQR_line_MHz": 0.794}, "S2": {"Vzz_1e21_V_per_m2": -0.69, "asymmetry": 0.05, "Vzz_axis": "at 30° to its shortest bond (to Ba)", "isotope": "33S", "quadrupole_coupling_size_MHz": 1.15, "highest_NQR_line_MHz": 0.576}}}, "ground_state": {"method": "r²SCAN+rVV10", "program": "dft", "energy_above_hull_meV_per_atom": 21, "magnetic_order": "none"}, "notes_on_the_results": {"notes": ["By Löwdin's projections, S1's p orbital along the axis of Vzz holds 1.61 electrons, and the two across it 1.62 each on average; S2's p orbital along the axis of Vzz holds 1.63 electrons, and the two across it 1.62 each on average. These counts move charge from anions to cations, so they compare only between sites with like neighbours, and to about 0.03 electron. In our tests an imbalance of under 0.2 electron followed the gradient poorly.", "Where the asymmetry is near 1, Vzz's sign and axis say little."]}, "run_times": {"this_property": ["r²SCAN+rVV10 single point with electric field gradients (12 atoms, 96 k-points): 16 s on 16 vCPUs (AMD EPYC).", "r²SCAN+rVV10 single point (12 atoms, 96 k-points): 15 s on 16 vCPUs (AMD EPYC).", "Together these used 8.3 vCPU-minutes."]}}